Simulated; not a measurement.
{"formula": "Tm2Cu2In", "space_group": "P4/mbm", "property": "surface energy and work function", "of": {"face": "(1 1 0)", "terminations": ["half a plane of Tm, with 2 In at 0.83 Å beneath it as cut", "half a plane of Tm, with Cu at 0.52 Å beneath it as cut"]}, "method": {"name": "r²SCAN on a slab", "program": "our DFT code", "known_error": "In our r²SCAN tests, work functions were 0.2 eV too low on average and up to 0.7 (37 faces of 16 crystals), and five elements' mean surface energies within 21% of measurement; compounds' are untested."}, "notes": ["The surface stress is rough: in our test on one face of a metal, it went from 0.8 to 1.9 N/m with the mesh and the thickness.", "The cut leaves half of one plane on each side, and a face that ends in a whole plane can have very different values.", "The slab's two sides differ, so its energy and stress are their means, and any pair of numbers is in the order of the terminations.", "The slab is bare and stoichiometric. A learned potential (PET-OMat) chose its cut and starting positions, from which r²SCAN relaxed it, with its middle held. A reconstruction may have been missed, and no other thickness was tried.", "The remaining notes are on the crystal's structure and ground state.", "Tm is calculated as trivalent, with its 4f electrons held in the core, so their moment and levels are left out. Its PAW file is pslibrary's, regenerated with an added f projector that was set by agreement with VASP."], "structure": {"cell": {"a": 7.397, "c": 3.656}, "sites": [["Tm", "4g", 0.1709, 0.6709, 0], ["Cu", "4h", 0.3791, 0.8791, 0.5], ["In", "2b", 0, 0, 0.5]], "relaxed_in": "r²SCAN", "starting_structure": "a calculated one from the Materials Project", "slab": {"atoms": 60, "thickness_A": 15.7, "surface_cell": {"a": 3.66, "b": 20.92, "gamma": 90.0}}}, "values": {"mean_surface_energy_J_per_m2": 1.45, "work_function_eV": [3.96, 3.72], "mean_tensile_surface_stress_averaged_over_directions_N_per_m": 0.9, "outer_atoms_move_out_from_slab_middle_A": [{"Tm": -0.21}, {"Tm": -0.21}]}, "ground_state": {"method": "r²SCAN", "program": "our DFT code", "energy_above_hull_meV_per_atom": 0, "magnetic_order_without_4f_moments": "none"}, "notes_on_the_results": {"notes": ["The cut breaks 15.7 Tm–In (3.30 Å), 13.1 Tm–Cu (2.84 to 2.85 Å), 10.5 Cu–In (2.94 Å) and 1.3 Tm–Tm (3.58 Å) bonds per nm², for the two new faces together.", "Another cut of this face gives 1.43 J/m², as the mean of its two sides.", "Another cut of this face gives 1.44 J/m²."]}, "run_times": {"this_property": ["The learned potential PET-OMat, first guess at the structure, which DFT may not use (10 atoms): 8 s on 4 vCPUs (Intel Xeon).", "The learned potential PET-OMat, screening and relaxations of candidate slabs, 3 runs (at most 112 atoms): from 38 s (1 face) to 3.9 min (10 faces) on 16 vCPUs (Intel Xeon), summing to 5.4 min.", "Our DFT code, r²SCAN relaxation in a fixed cell, 5 runs (cell with vacuum): from 31 s (20 atoms, 50 k-points, 4 steps) to 4.2 min (60 atoms, 20 k-points, 6 steps) on 16 vCPUs (AMD EPYC), summing to 8.2 min.", "Our DFT code, r²SCAN single point, 9 runs: from 17 s (10 atoms, 1,080 k-points) to 3.8 min (60 atoms, 45 k-points, cell with vacuum) on 16 vCPUs (AMD EPYC), summing to 10 min.", "Together these used 6.3 vCPU-hours.", "These runs were for 5 cuts of its faces together."]}}